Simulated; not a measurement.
{"series": "on Si(111), with one H on each top Si atom: ZrL₄ binds at Si–H and loses L as HL", "what_changes": "the ligand L", "about": "These values are gathered from the members' own records, and the series may have further members that aren't given here. A pair of members is compared in the methods that have both. The methods disagree on it if two put it in opposite orders, each by more than any stated margin, and it's otherwise too close to tell if one is within that margin. Signs are counted likewise. A percentage is null where the mean size is within the margin. Agreement between methods doesn't show that they're right.", "quantities": [{"quantity": "the barrier from the lowest earlier minimum on the surface to the saddle, in eV", "methods_and_checks": ["Plane-wave PAW DFT on slabs in VASP 6.6.1, with no zero-point terms. A learned potential proposed the structures, r²SCAN+rVV10 converged them, and any other method is a single point on those. This sort of step hasn't been checked against measurements. Where 17 of our saddles' energies from the gas were set against experiments, mostly for small molecules on silicon and metals, r²SCAN+rVV10 was off by 0.38 eV on average (70% of their mean size), and too low in 16. On the same structures the error was 0.30 eV (55%) in rev-vdW-DF2, 0.28 eV (51%) in RPBE. These checks, and any counts of repeated searches, are from calculations in our DFT code, another code. On our DFT code's structures for 81 cases, VASP's barriers and energies differed from that code's by a mean 0.016 eV in r²SCAN+rVV10 (1.4% of their mean size), by 0.009 eV or less in HSE06-D3(BJ) and RPBE (under 1%), and by 0.031 eV in rev-vdW-DF2 (3%). In the 38 quickest of 64 cases that were repeated whole, r²SCAN+rVV10's values differed by a median 0.013 eV (1%). But three of those searches ended with another path or site, and had values up to fourfold, or 1.5 eV, apart. RPBE has no dispersion term, so can put a state that dispersion binds, as it does a large adsorbed molecule, far too high. The methods' agreement is therefore also counted without it. A value “on a cluster” is a hybrid's on the slab, corrected to the named method on a cluster that is cut from it, and so isn't independent of that hybrid's."], "members": [{"member": "Cl", "r²SCAN+rVV10": 1.98, "CCSD(T) on a cluster": 2.09, "HSE06-D3(BJ)": 1.9, "rev-vdW-DF2": 1.91, "RPBE": 2.22, "ωB97M-V on a cluster": 2.13}, {"member": "NMe₂", "note": "Its own record lists a doubt.", "r²SCAN+rVV10": 0.54, "HSE06-D3(BJ)": 0.56, "rev-vdW-DF2": 0.51, "RPBE": 0.7, "ωB97M-V on a cluster": 0.8}], "agreement": {"margin": 0.03, "all methods but CCSD(T) on a cluster and RPBE and ωB97M-V on a cluster": {"on_each_member's_sign": {"agree": 2, "disagree": 0}, "on_each_pair's_order": {"agree": 1, "disagree": 0}}, "all methods": {"on_each_member's_sign": {"agree": 2, "disagree": 0}, "on_each_pair's_order": {"agree": 1, "disagree": 0}}, "HSE06-D3(BJ) against r²SCAN+rVV10": {"on_each_member's_sign": {"agree": 2, "disagree": 0}, "on_each_pair's_order": {"agree": 1, "disagree": 0}, "mean_difference": -0.03, "mean_absolute_difference_as_percent_of_the_mean_size": 4.0, "mean_absolute_difference_in_changes_between_members_as_percent_of_their_mean_size": 6.9}, "rev-vdW-DF2 against r²SCAN+rVV10": {"on_each_member's_sign": {"agree": 2, "disagree": 0}, "on_each_pair's_order": {"agree": 1, "disagree": 0}, "mean_difference": -0.05, "mean_absolute_difference_as_percent_of_the_mean_size": 4.0, "mean_absolute_difference_in_changes_between_members_as_percent_of_their_mean_size": 2.8}, "RPBE against r²SCAN+rVV10": {"on_each_member's_sign": {"agree": 2, "disagree": 0}, "on_each_pair's_order": {"agree": 1, "disagree": 0}, "mean_difference": 0.2, "mean_absolute_difference_as_percent_of_the_mean_size": 15.9, "mean_absolute_difference_in_changes_between_members_as_percent_of_their_mean_size": 5.6}, "ωB97M-V on a cluster against r²SCAN+rVV10": {"on_each_member's_sign": {"agree": 2, "disagree": 0}, "on_each_pair's_order": {"agree": 1, "disagree": 0}, "mean_difference": 0.205, "mean_absolute_difference_as_percent_of_the_mean_size": 16.3, "mean_absolute_difference_in_changes_between_members_as_percent_of_their_mean_size": 7.6}}}, {"quantity": "the largest rise on the whole way from the reactants to the products, any desorption included, in eV", "methods_and_checks": ["Plane-wave PAW DFT on slabs in VASP 6.6.1, with no zero-point terms. A learned potential proposed the structures, r²SCAN+rVV10 converged them, and any other method is a single point on those. This sort of step hasn't been checked against measurements. Where 17 of our saddles' energies from the gas were set against experiments, mostly for small molecules on silicon and metals, r²SCAN+rVV10 was off by 0.38 eV on average (70% of their mean size), and too low in 16. On the same structures the error was 0.30 eV (55%) in rev-vdW-DF2, 0.28 eV (51%) in RPBE. These checks, and any counts of repeated searches, are from calculations in our DFT code, another code. On our DFT code's structures for 81 cases, VASP's barriers and energies differed from that code's by a mean 0.016 eV in r²SCAN+rVV10 (1.4% of their mean size), by 0.009 eV or less in HSE06-D3(BJ) and RPBE (under 1%), and by 0.031 eV in rev-vdW-DF2 (3%). In the 38 quickest of 64 cases that were repeated whole, r²SCAN+rVV10's values differed by a median 0.013 eV (1%). But three of those searches ended with another path or site, and had values up to fourfold, or 1.5 eV, apart. RPBE has no dispersion term, so can put a state that dispersion binds, as it does a large adsorbed molecule, far too high. The methods' agreement is therefore also counted without it. A value “on a cluster” is a hybrid's on the slab, corrected to the named method on a cluster that is cut from it, and so isn't independent of that hybrid's."], "members": [{"member": "Cl", "r²SCAN+rVV10": 1.98, "CCSD(T) on a cluster": 2.09, "HSE06-D3(BJ)": 1.9, "rev-vdW-DF2": 1.91, "RPBE": 2.52, "ωB97M-V on a cluster": 2.13}, {"member": "NMe₂", "note": "Its own record lists a doubt.", "r²SCAN+rVV10": 0.54, "HSE06-D3(BJ)": 0.56, "rev-vdW-DF2": 0.51, "RPBE": 1.23, "ωB97M-V on a cluster": 0.8}], "agreement": {"margin": 0.03, "all methods but CCSD(T) on a cluster and RPBE and ωB97M-V on a cluster": {"on_each_member's_sign": {"agree": 2, "disagree": 0}, "on_each_pair's_order": {"agree": 1, "disagree": 0}}, "all methods": {"on_each_member's_sign": {"agree": 2, "disagree": 0}, "on_each_pair's_order": {"agree": 1, "disagree": 0}}, "HSE06-D3(BJ) against r²SCAN+rVV10": {"on_each_member's_sign": {"agree": 2, "disagree": 0}, "on_each_pair's_order": {"agree": 1, "disagree": 0}, "mean_difference": -0.03, "mean_absolute_difference_as_percent_of_the_mean_size": 4.0, "mean_absolute_difference_in_changes_between_members_as_percent_of_their_mean_size": 6.9}, "rev-vdW-DF2 against r²SCAN+rVV10": {"on_each_member's_sign": {"agree": 2, "disagree": 0}, "on_each_pair's_order": {"agree": 1, "disagree": 0}, "mean_difference": -0.05, "mean_absolute_difference_as_percent_of_the_mean_size": 4.0, "mean_absolute_difference_in_changes_between_members_as_percent_of_their_mean_size": 2.8}, "RPBE against r²SCAN+rVV10": {"on_each_member's_sign": {"agree": 2, "disagree": 0}, "on_each_pair's_order": {"agree": 1, "disagree": 0}, "mean_difference": 0.615, "mean_absolute_difference_as_percent_of_the_mean_size": 48.8, "mean_absolute_difference_in_changes_between_members_as_percent_of_their_mean_size": 10.4}, "ωB97M-V on a cluster against r²SCAN+rVV10": {"on_each_member's_sign": {"agree": 2, "disagree": 0}, "on_each_pair's_order": {"agree": 1, "disagree": 0}, "mean_difference": 0.205, "mean_absolute_difference_as_percent_of_the_mean_size": 16.3, "mean_absolute_difference_in_changes_between_members_as_percent_of_their_mean_size": 7.6}}}, {"quantity": "the saddle's energy from the gas, in eV", "methods_and_checks": ["Plane-wave PAW DFT on slabs in VASP 6.6.1, with no zero-point terms. A learned potential proposed the structures, r²SCAN+rVV10 converged them, and any other method is a single point on those. This sort of step hasn't been checked against measurements. Where 17 of our saddles' energies from the gas were set against experiments, mostly for small molecules on silicon and metals, r²SCAN+rVV10 was off by 0.38 eV on average (70% of their mean size), and too low in 16. On the same structures the error was 0.30 eV (55%) in rev-vdW-DF2, 0.28 eV (51%) in RPBE. These checks, and any counts of repeated searches, are from calculations in our DFT code, another code. On our DFT code's structures for 81 cases, VASP's barriers and energies differed from that code's by a mean 0.016 eV in r²SCAN+rVV10 (1.4% of their mean size), by 0.009 eV or less in HSE06-D3(BJ) and RPBE (under 1%), and by 0.031 eV in rev-vdW-DF2 (3%). In the 38 quickest of 64 cases that were repeated whole, r²SCAN+rVV10's values differed by a median 0.013 eV (1%). But three of those searches ended with another path or site, and had values up to fourfold, or 1.5 eV, apart. RPBE has no dispersion term, so can put a state that dispersion binds, as it does a large adsorbed molecule, far too high. The methods' agreement is therefore also counted without it. A value “on a cluster” is a hybrid's on the slab, corrected to the named method on a cluster that is cut from it, and so isn't independent of that hybrid's."], "members": [{"member": "Cl", "r²SCAN+rVV10": 1.6, "CCSD(T) on a cluster": 1.57, "HSE06-D3(BJ)": 1.31, "rev-vdW-DF2": 1.51, "RPBE": 2.52, "ωB97M-V on a cluster": 1.6}, {"member": "NMe₂", "note": "Its own record lists a doubt.", "r²SCAN+rVV10": -0.08, "HSE06-D3(BJ)": -0.23, "rev-vdW-DF2": -0.13, "RPBE": 1.23, "ωB97M-V on a cluster": 0.06}], "agreement": {"margin": 0.03, "all methods but CCSD(T) on a cluster and RPBE and ωB97M-V on a cluster": {"on_each_member's_sign": {"agree": 2, "disagree": 0}, "on_each_pair's_order": {"agree": 1, "disagree": 0}}, "all methods": {"on_each_member's_sign": {"agree": 1, "disagree": 1}, "on_each_pair's_order": {"agree": 1, "disagree": 0}}, "HSE06-D3(BJ) against r²SCAN+rVV10": {"on_each_member's_sign": {"agree": 2, "disagree": 0}, "on_each_pair's_order": {"agree": 1, "disagree": 0}, "mean_difference": -0.22, "mean_absolute_difference_as_percent_of_the_mean_size": 26.2, "mean_absolute_difference_in_changes_between_members_as_percent_of_their_mean_size": 8.3}, "rev-vdW-DF2 against r²SCAN+rVV10": {"on_each_member's_sign": {"agree": 2, "disagree": 0}, "on_each_pair's_order": {"agree": 1, "disagree": 0}, "mean_difference": -0.07, "mean_absolute_difference_as_percent_of_the_mean_size": 8.3, "mean_absolute_difference_in_changes_between_members_as_percent_of_their_mean_size": 2.4}, "RPBE against r²SCAN+rVV10": {"on_each_member's_sign": {"agree": 1, "disagree": 1}, "on_each_pair's_order": {"agree": 1, "disagree": 0}, "mean_difference": 1.11, "mean_absolute_difference_as_percent_of_the_mean_size": 132.7, "mean_absolute_difference_in_changes_between_members_as_percent_of_their_mean_size": 23.2}, "ωB97M-V on a cluster against r²SCAN+rVV10": {"on_each_member's_sign": {"agree": 1, "disagree": 1}, "on_each_pair's_order": {"agree": 1, "disagree": 0}, "mean_difference": 0.07, "mean_absolute_difference_as_percent_of_the_mean_size": 8.3, "mean_absolute_difference_in_changes_between_members_as_percent_of_their_mean_size": 8.3}}}, {"quantity": "the adsorption energy, in eV", "methods_and_checks": ["Plane-wave PAW DFT on slabs in VASP 6.6.1, with no zero-point terms. A learned potential proposed the structures, r²SCAN+rVV10 converged them, and any other method is a single point on those. This sort of step hasn't been checked against measurements. Where 17 of our saddles' energies from the gas were set against experiments, mostly for small molecules on silicon and metals, r²SCAN+rVV10 was off by 0.38 eV on average (70% of their mean size), and too low in 16. On the same structures the error was 0.30 eV (55%) in rev-vdW-DF2, 0.28 eV (51%) in RPBE. These checks, and any counts of repeated searches, are from calculations in our DFT code, another code. On our DFT code's structures for 81 cases, VASP's barriers and energies differed from that code's by a mean 0.016 eV in r²SCAN+rVV10 (1.4% of their mean size), by 0.009 eV or less in HSE06-D3(BJ) and RPBE (under 1%), and by 0.031 eV in rev-vdW-DF2 (3%). In the 38 quickest of 64 cases that were repeated whole, r²SCAN+rVV10's values differed by a median 0.013 eV (1%). But three of those searches ended with another path or site, and had values up to fourfold, or 1.5 eV, apart. RPBE has no dispersion term, so can put a state that dispersion binds, as it does a large adsorbed molecule, far too high. The methods' agreement is therefore also counted without it. A value “on a cluster” is a hybrid's on the slab, corrected to the named method on a cluster that is cut from it, and so isn't independent of that hybrid's."], "members": [{"member": "Cl", "r²SCAN+rVV10": -0.38, "CCSD(T) on a cluster": -0.52, "HSE06-D3(BJ)": -0.59, "rev-vdW-DF2": -0.4, "RPBE": 0.3, "ωB97M-V on a cluster": -0.54}, {"member": "NMe₂", "note": "Its own record lists a doubt.", "r²SCAN+rVV10": -0.62, "HSE06-D3(BJ)": -0.79, "rev-vdW-DF2": -0.65, "RPBE": 0.53, "ωB97M-V on a cluster": -0.74}], "agreement": {"margin": 0.03, "all methods but CCSD(T) on a cluster and RPBE and ωB97M-V on a cluster": {"on_each_member's_sign": {"agree": 2, "disagree": 0}, "on_each_pair's_order": {"agree": 1, "disagree": 0}}, "all methods": {"on_each_member's_sign": {"agree": 0, "disagree": 2}, "on_each_pair's_order": {"agree": 0, "disagree": 1}}, "HSE06-D3(BJ) against r²SCAN+rVV10": {"on_each_member's_sign": {"agree": 2, "disagree": 0}, "on_each_pair's_order": {"agree": 1, "disagree": 0}, "mean_difference": -0.19, "mean_absolute_difference_as_percent_of_the_mean_size": 38.0, "mean_absolute_difference_in_changes_between_members_as_percent_of_their_mean_size": 16.7}, "rev-vdW-DF2 against r²SCAN+rVV10": {"on_each_member's_sign": {"agree": 2, "disagree": 0}, "on_each_pair's_order": {"agree": 1, "disagree": 0}, "mean_difference": -0.025, "mean_absolute_difference_as_percent_of_the_mean_size": 5.0, "mean_absolute_difference_in_changes_between_members_as_percent_of_their_mean_size": 4.2}, "RPBE against r²SCAN+rVV10": {"on_each_member's_sign": {"agree": 0, "disagree": 2}, "on_each_pair's_order": {"agree": 0, "disagree": 1}, "mean_difference": 0.915, "mean_absolute_difference_as_percent_of_the_mean_size": 183.0, "mean_absolute_difference_in_changes_between_members_as_percent_of_their_mean_size": 195.8}, "ωB97M-V on a cluster against r²SCAN+rVV10": {"on_each_member's_sign": {"agree": 2, "disagree": 0}, "on_each_pair's_order": {"agree": 1, "disagree": 0}, "mean_difference": -0.14, "mean_absolute_difference_as_percent_of_the_mean_size": 28.0, "mean_absolute_difference_in_changes_between_members_as_percent_of_their_mean_size": 16.7}}}, {"quantity": "the reaction energy, in eV", "methods_and_checks": ["Plane-wave PAW DFT on slabs in VASP 6.6.1, with no zero-point terms. A learned potential proposed the structures, r²SCAN+rVV10 converged them, and any other method is a single point on those. This sort of step hasn't been checked against measurements. Where 17 of our saddles' energies from the gas were set against experiments, mostly for small molecules on silicon and metals, r²SCAN+rVV10 was off by 0.38 eV on average (70% of their mean size), and too low in 16. On the same structures the error was 0.30 eV (55%) in rev-vdW-DF2, 0.28 eV (51%) in RPBE. These checks, and any counts of repeated searches, are from calculations in our DFT code, another code. On our DFT code's structures for 81 cases, VASP's barriers and energies differed from that code's by a mean 0.016 eV in r²SCAN+rVV10 (1.4% of their mean size), by 0.009 eV or less in HSE06-D3(BJ) and RPBE (under 1%), and by 0.031 eV in rev-vdW-DF2 (3%). In the 38 quickest of 64 cases that were repeated whole, r²SCAN+rVV10's values differed by a median 0.013 eV (1%). But three of those searches ended with another path or site, and had values up to fourfold, or 1.5 eV, apart. RPBE has no dispersion term, so can put a state that dispersion binds, as it does a large adsorbed molecule, far too high. The methods' agreement is therefore also counted without it. A value “on a cluster” is a hybrid's on the slab, corrected to the named method on a cluster that is cut from it, and so isn't independent of that hybrid's."], "members": [{"member": "Cl", "r²SCAN+rVV10": 1.45, "CCSD(T) on a cluster": 1.21, "HSE06-D3(BJ)": 1.08, "rev-vdW-DF2": 1.34, "RPBE": 1.88, "ωB97M-V on a cluster": 1.27}, {"member": "NMe₂", "note": "Its own record lists a doubt.", "r²SCAN+rVV10": -0.23, "HSE06-D3(BJ)": -0.52, "rev-vdW-DF2": -0.27, "RPBE": 0.68, "ωB97M-V on a cluster": -0.36}], "agreement": {"margin": 0.03, "all methods but CCSD(T) on a cluster and RPBE and ωB97M-V on a cluster": {"on_each_member's_sign": {"agree": 2, "disagree": 0}, "on_each_pair's_order": {"agree": 1, "disagree": 0}}, "all methods": {"on_each_member's_sign": {"agree": 1, "disagree": 1}, "on_each_pair's_order": {"agree": 1, "disagree": 0}}, "HSE06-D3(BJ) against r²SCAN+rVV10": {"on_each_member's_sign": {"agree": 2, "disagree": 0}, "on_each_pair's_order": {"agree": 1, "disagree": 0}, "mean_difference": -0.33, "mean_absolute_difference_as_percent_of_the_mean_size": 39.3, "mean_absolute_difference_in_changes_between_members_as_percent_of_their_mean_size": 4.8}, "rev-vdW-DF2 against r²SCAN+rVV10": {"on_each_member's_sign": {"agree": 2, "disagree": 0}, "on_each_pair's_order": {"agree": 1, "disagree": 0}, "mean_difference": -0.075, "mean_absolute_difference_as_percent_of_the_mean_size": 8.9, "mean_absolute_difference_in_changes_between_members_as_percent_of_their_mean_size": 4.2}, "RPBE against r²SCAN+rVV10": {"on_each_member's_sign": {"agree": 1, "disagree": 1}, "on_each_pair's_order": {"agree": 1, "disagree": 0}, "mean_difference": 0.67, "mean_absolute_difference_as_percent_of_the_mean_size": 79.8, "mean_absolute_difference_in_changes_between_members_as_percent_of_their_mean_size": 28.6}, "ωB97M-V on a cluster against r²SCAN+rVV10": {"on_each_member's_sign": {"agree": 2, "disagree": 0}, "on_each_pair's_order": {"agree": 1, "disagree": 0}, "mean_difference": -0.155, "mean_absolute_difference_as_percent_of_the_mean_size": 18.5, "mean_absolute_difference_in_changes_between_members_as_percent_of_their_mean_size": 3.0}}}]}